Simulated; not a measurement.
{"formula": "NbFeGe", "space_group": "P4/nmm", "property": "relaxed structure and formation energy", "method": {"name": "r²SCAN", "program": "dft", "known_error": "On magnetic metals in our tests, it missed measured formation enthalpies by 0.08 eV per atom and volumes by 2% on average. Its competing phases and elements may have used any of our builds. Put on one zero, their energies agreed within 0.13 meV per atom in nine of ten, but about one magnetic run in fifty ended in another state."}, "notes": ["The hull is built from a list of measured and predicted phases of these elements, in the same method. Most of those were relaxed by a learned potential and then loosely by DFT, which in a few left the potential's cell as it was.", "In our tests the cohesive energies of 22 transition metals missed by 0.4 eV per atom on average, and a compound carries its elements' errors in proportion.", "The states at the Fermi level are averaged over about 0.1 eV.", "The formation energy is relative to bcc Nb, ferromagnetic bcc Fe and diamond Ge.", "r²SCAN puts the magnetic metals Cr, Fe and Co too low in energy beside many of their compounds, so one that has been made can seem unstable, most of all where that element is among its competing phases. In our tests, the formation energies of CoSb, Co₂P, Zr₂Co, HfCo₂, FeGe, FeSi and Cr₃Si lay about 0.1 to 0.2 eV per atom above measured ones, but those of Pt's alloys with Cr or Fe (CrPt₃, FePt, FePt₃ and Fe₃Pt) lay about as far below.", "r²SCAN can give a metal moments that are too large, or that the real one lacks, and can choose the wrong order."], "values": {"formation_energy_eV_per_atom": -0.368, "energy_above_hull_meV_per_atom": 0, "cohesive_energy_eV_per_atom": 5.36, "band_gap_eV": 0.0, "states_at_fermi_level_per_eV_per_atom": 0.4, "unenhanced_sommerfeld_coefficient_mJ_per_K2_per_mol_of_atoms": 0.95, "density_g_per_cm3": 8.23, "volume_Å3_per_atom": 14.89, "magnetic_order": "antiferromagnetic", "kind_of_order_is_decided_in_this_method": true, "net_moment_μB_per_formula_unit": 0.0, "dimensions_of_bonding": 3, "is_polar": false, "nearest_neighbours_Å": {"Fe–Ge": 2.49, "Nb–Ge": 2.66}, "neighbours": {"Nb": "5 Ge (4 at 2.66 and 1 at 2.68 Å), 4 Fe at 3.11 Å and 4 Nb at 3.15 Å", "Fe": "4 Ge at 2.49 Å, 4 Fe at 2.54 Å and 4 Nb at 3.11 Å [distorted cuboctahedron]", "Ge": "4 Fe at 2.49 Å and 5 Nb (4 at 2.66 and 1 at 2.68 Å)"}, "shortest_distances_of_other_pairs_Å": {"Ge–Ge": 3.59}, "lowest_mixture_of_other_formulas": [{"formula": "Nb5Ge3", "space_group": "I4/mcm", "share_of_atoms": 0.508, "formation_energy_eV_per_atom": -0.555, "structure_is_from": "Alexandria"}, {"formula": "Fe3Ge", "space_group": "Pm-3m", "share_of_atoms": 0.444, "formation_energy_eV_per_atom": -0.075, "structure_is_from": "the Materials Project"}, {"formula": "NbGe2", "space_group": "P6_222", "share_of_atoms": 0.048, "formation_energy_eV_per_atom": -0.329, "structure_is_from": "the Materials Project"}], "energy_above_that_mixture_meV_per_atom": -37}, "structure": {"origin_choice": 2, "cell": {"a": 3.586, "c": 6.947}, "sites": [["Nb", "2c", 0.25, 0.25, 0.3661], ["Fe", "2a", 0.75, 0.25, 0], ["Ge", "2c", 0.25, 0.25, 0.7516]], "relaxed_in": "r²SCAN", "before_relaxation": {"source": "a calculated one from the Alexandria database", "space_group": "P4/nmm", "origin_choice": 2, "cell": {"a": 3.705, "c": 6.403}, "sites": [["Nb", "2c", 0.25, 0.25, 0.3273], ["Fe", "2a", 0.75, 0.25, 0], ["Ge", "2c", 0.25, 0.25, 0.7519]]}}, "notes_on_the_results": {"notes": ["DFT reaches this structure both by itself and after a learned potential has taken the relaxation's first steps. No distortion of lower symmetry was looked for, except any that an order of spins or orbitals brings, so the crystal may be unstable against one.", "Another structure of this formula, one built by analogy with a form of NbNiGe, in space group Pnma, lies 10 meV per atom above the crystal.", "The relaxed crystal is itself among the listed phases, one from our own calculations."]}, "run_times": {"relaxation_and_ground_state": ["The learned potential PET-OMat, first guess at the structure, which DFT may not use (6 atoms): 8 s on 4 vCPUs (AMD EPYC).", "r²SCAN single point, 20 runs: from 5 s (6 atoms, 100 k-points, spin-polarised) to 44 s (6 atoms, 968 k-points, spin-polarised) on 4 vCPUs (Intel Xeon), summing to 6.0 min.", "r²SCAN single point, 6 runs (spin-polarised): from 5 s (12 atoms, 192 k-points, light settings) to 12 s (12 atoms, 484 k-points) on 16 vCPUs, summing to 62 s.", "r²SCAN relaxation, 4 runs (6 atoms, spin-polarised): from 12 s (192 k-points, 2 steps) to 20 s (392 k-points, 3 steps) on 4 vCPUs (Intel Xeon), summing to 70 s.", "r²SCAN relaxation, 3 runs (spin-polarised): from 8 s (6 atoms, 432 k-points, 7 steps) to 23 s (12 atoms, 484 k-points, 5 steps) on 16 vCPUs, summing to 46 s.", "r²SCAN single point with band energies (12 atoms, 484 k-points, bands at 141 k-points, spin-polarised): 25 s on 16 vCPUs (Intel Xeon).", "Together these used 65 vCPU-minutes."]}}